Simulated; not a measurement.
{"formula": "WRu3", "space_group": "P-6m2", "property": "phonon-limited electrical resistivity", "method": {"name": "Harmonic phonons and their coupling to the electrons by linear response in r²SCAN, without spin–orbit coupling, and then the Boltzmann equation, whose result our own script scales to the converged plasma energy", "program": "dft", "known_error": "In our tests it gave 0.35 to 1.6 times the measured resistivities of 37 compounds, and typically 0.85 times."}, "notes": ["The resistivity is the ordered model's. Scattering by disorder is left out, and can far outweigh the phonons', so the disordered alloy's may be many times higher.", "The mesh of phonons stands for a supercell 14 Å wide. The electrons' smearing of 0.4 eV, with which the phonons were calculated, can hide a weak charge-density wave.", "The resistivity that is given without an axis is the inverse of the conductivity's mean over directions, the mean free path is a mean too, and the plasma energy a root mean square.", "Spin–orbit coupling is left out, which may matter with W.", "In our tests on 20 superconductors, λ in r²SCAN was typically 1.5 times the value inferred from experiment."], "caution": "The crystal's structure or ground state is in some doubt; see the notes after the results.", "values": {"resistivity_300K_microohm_cm": 18, "resistivity_by_axis_300K_microohm_cm": {"a": 17, "c": 23}, "resistivity_rise_300K_percent_per_K": 0.37, "resistivity_77K_microohm_cm": 2.6, "resistivity_of_8nm_wire_along_best_of_three_axes_300K_microohm_cm": 23, "current_weighted_mean_free_path_300K_nm": 3.9, "drude_lifetime_300K_fs": 5.4, "electronic_thermal_conductivity_by_wiedemann_franz_300K_W_per_m_K": 40, "plasma_energy_eV": 7.0, "plasma_energy_by_axis_eV": {"a": 7.2, "c": 6.5}, "root_mean_square_fermi_speed_1e6_m_per_s": 0.51, "states_of_both_spins_at_fermi_level_per_eV_per_atom": 1.01, "electron_phonon_coupling_lambda": 0.82, "transport_electron_phonon_coupling": 0.81, "phonon_energy_below_which_half_of_the_transport_coupling_lies_meV": 19, "phonon_energy_below_which_half_of_the_resistivity_at_77K_lies_meV": 18}, "structure": {"cell": {"a": 2.737, "c": 8.707}, "sites": [["W", "1a", 0, 0, 0], ["Ru", "1b", 0, 0, 0.5], ["Ru", "2h", "1/3", "2/3", 0.2563]], "relaxed_in": "r²SCAN", "starting_structure": "an ordered model of a disordered alloy, made by putting other elements into a structure from the Materials Project or the Crystallography Open Database and relaxing it with the learned potential PET-OMat"}, "ground_state": {"method": "r²SCAN", "program": "dft", "energy_above_hull_meV_per_atom": 131, "magnetic_order": "none"}, "notes_on_the_results": {"notes": ["In μΩ cm, the resistivity is 1207 times the transport coupling, λ_tr, over the square of the plasma energy in eV, times 0.95 for how fully 300 K excites the phonons, and times 0.98 for the rest: the current favours the states that scatter least, and the bands change within kT of the Fermi level. The rise with temperature and the value at 77 K are by Ziman's formula, which at 77 K lay 10 to 80% above the full Boltzmann equation in our tests.", "The wire is a square one along a, the best of three directions at right angles, whose walls scatter every electron diffusely. Wires in other directions may differ: in our two tests on cubic metals, they gave up to 7% more in NiAl, and about twice as much in ReO₃.", "The mean free path isn't scaled to the converged plasma energy, and its convergence with the mesh for the Fermi surface wasn't checked. With an eighth of the points on the mesh for the Fermi surface, the resistivity comes out 2% lower, and changes by up to 2% along single directions, and the wire's differs by 2%. The full mesh's density of states is within 3% of the converged one. The phonons' own mesh wasn't refined. The phonons were calculated directly at only some of the wavevectors that would double the primitive cell, so an instability there could be missed. They are only interpolated at q = (0.5, 0, 0) and q = (0.5, 0, 0.5) in the reciprocal axes of the cell that is given.", "The remaining notes are on the crystal's structure and ground state.", "The crystal lies 131 meV per atom above another structure of this formula, one from the Materials Project in space group P6_3/mmc."]}, "run_times": {"this_property": ["r²SCAN single point (4 atoms, 243 k-points): 4 s on 4 vCPUs (AMD EPYC).", "r²SCAN relaxation (4 atoms, 980 k-points, 4 steps): 9 s on 4 vCPUs (AMD EPYC).", "r²SCAN relaxation (4 atoms, 4,608 k-points, 3 steps): 8 s on 16 vCPUs (AMD EPYC).", "r²SCAN DFPT electron–phonon coupling with its ground state, Boltzmann resistivity and Eliashberg equations (4 atoms, 400 k-points, 50-point q-mesh, 10,800-point fine k- and q-mesh): 36 min on 16 vCPUs (AMD EPYC).", "Together these used 9.7 vCPU-hours."]}}